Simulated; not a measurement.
{"formula": "BaSn2Bi", "space_group": "Cmcm", "property": "relaxed structure and formation energy", "method": {"name": "r²SCAN+rVV10", "program": "dft"}, "notes": ["The values with spin–orbit coupling rest on a further run, with no atom moved. All the others leave it out.", "The hull is built from a list of measured and predicted phases of these elements, in the same method. Most of those were relaxed by a learned potential and then loosely by DFT, which in a few left the potential's cell as it was.", "Without spin–orbit coupling, which lowers free atoms of Tl, Pb, Bi and Po, the cohesive energy is too high.", "The states at the Fermi level are averaged over about 0.1 eV.", "The formation energy is relative to bcc Ba, grey Sn and rhombohedral Bi."], "structure": {"cell": {"a": 5.425, "b": 13.043, "c": 7.77}, "sites": [["Ba", "4c", 0, 0.1283, 0.25], ["Sn", "8f", 0, 0.3956, 0.0593], ["Bi", "4c", 0, 0.8453, 0.25]], "relaxed_in": "r²SCAN+rVV10", "before_relaxation": {"source": "a calculated one from the Alexandria database", "space_group": "Cmcm", "cell": {"a": 5.524, "b": 13.072, "c": 7.857}, "sites": [["Ba", "4c", 0, 0.1235, 0.25], ["Sn", "8f", 0, 0.3928, 0.0574], ["Bi", "4c", 0, 0.841, 0.25]]}}, "values": {"formation_energy_eV_per_atom": -0.517, "energy_above_hull_meV_per_atom": 62, "cohesive_energy_eV_per_atom": 3.44, "band_gap_eV": 0.0, "states_at_fermi_level_per_eV_per_atom": 0.32, "unenhanced_sommerfeld_coefficient_mJ_per_K2_per_mol_of_atoms": 0.77, "density_g_per_cm3": 7.05, "volume_Å3_per_atom": 34.36, "magnetic_order": "none", "formation_energy_with_spin_orbit_eV_per_atom": -0.517, "band_gap_with_spin_orbit_eV": 0.0, "states_at_fermi_level_with_spin_orbit_per_eV_per_atom": 0.35, "dimensions_of_bonding": 3, "is_polar": false, "nearest_neighbours_Å": {"Sn–Sn": 2.88, "Sn–Bi": 3.16, "Ba–Sn": 3.64}, "neighbours": {"Ba": "6 Sn (4 at 3.64 and 2 at 3.79 Å) and 5 Bi (1 at 3.69, 2 at 3.90 and 2 at 3.92 Å) [4 more Sn at 4.33 Å]", "Sn": "2 Sn at 2.88 and 2.96 Å, 2 Bi at 3.16 Å and 3 Ba (2 at 3.64 and 1 at 3.79 Å) [2 more Ba at 4.33 Å]", "Bi": "4 Sn at 3.16 Å and 5 Ba (1 at 3.69, 2 at 3.90 and 2 at 3.92 Å)"}, "lowest_mixture_of_other_formulas": [{"formula": "BaBi2", "space_group": "P2_1/m", "share_of_atoms": 0.375, "formation_energy_eV_per_atom": -0.817, "structure_is_by_analogy": true}, {"formula": "BaSn2", "space_group": "P-3m1", "share_of_atoms": 0.375, "formation_energy_eV_per_atom": -0.726, "structure_is_from": "the Materials Project"}, {"formula": "Sn", "share_of_atoms": 0.25}], "energy_above_that_mixture_meV_per_atom": 62}, "notes_on_the_results": {"notes": ["DFT reaches this structure both by itself and after a learned potential has taken the relaxation's first steps. No distortion of lower symmetry was looked for, except any that an order of spins or orbitals brings, so the crystal may be unstable against one.", "Another structure of this formula, one from the Materials Project in space group Cm, lies 28 meV per atom below the crystal. That structure has a formation energy of −0.545 eV per atom and 32.3 Å³ per atom, and is listed with 16 atoms in its primitive cell. On its own mesh of k-points, that structure's gap is zero in r²SCAN+rVV10.", "No moments survive from a start with parallel spins."], "on_the_method": {"known_error": "On compounds with a large volume per atom in our tests, it missed measured formation enthalpies by 0.06 eV per atom and volumes by 1.7% on average. Its competing phases and elements may have used any of our builds. Put on one zero, their energies agreed within 0.13 meV per atom in nine of ten, but about one magnetic run in fifty ended in another state."}}, "run_times": {"relaxation_and_ground_state": ["The learned potential PET-MAD, first guess at the structure, which DFT may not use (8 atoms): 14 s on 4 vCPUs (AMD EPYC).", "r²SCAN+rVV10 single point, 4 runs (8 atoms): from 13 s (120 k-points, light settings) to 22 s (120 k-points, spin-polarised, light settings) on 4 vCPUs (Intel Xeon), summing to 74 s.", "r²SCAN+rVV10 single point (8 atoms, 320 k-points): 6 s on 16 vCPUs (AMD EPYC).", "r²SCAN+rVV10 relaxation (8 atoms, 160 k-points, 7 steps): 18 s on 16 vCPUs (Intel Xeon).", "r²SCAN+rVV10 relaxation (8 atoms, 48 k-points, 5 steps): 23 s on 4 vCPUs (Intel Xeon).", "r²SCAN+rVV10 single point with band energies (8 atoms, 162 k-points, bands at 166 k-points): 17 s on 16 vCPUs (Intel Xeon).", "r²SCAN+rVV10 single point with density of states (8 atoms, 108 k-points, 864-point k-mesh for the density of states): 22 s on 16 vCPUs (Intel Xeon).", "r²SCAN+rVV10+SOC single point with density of states (8 atoms, 108 k-points, 864-point k-mesh for the density of states): 20 s on 16 vCPUs (AMD EPYC).", "Together these used 30 vCPU-minutes."]}}